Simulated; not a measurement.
{"formula": "C2H6O6P2Pu", "space_group": "P2_1/c", "property": "electric field gradients and quadrupole couplings", "method": {"name": "r²SCAN+rVV10", "program": "dft", "known_error": "In our tests on 74 crystals, none a known magnet or with a U, 83 quadrupole couplings lay typically 10% from the measured ones, but small ones can be far off, and in four salts with nearly degenerate d orbitals Fe's Mössbauer splittings were mostly 1.6 to 3 times too large."}, "notes": ["The gradients are for atoms at rest. Vzz is the tensor's principal value of largest size. A coupling is the size of eQVzz/h, for the isotope's tabulated quadrupole moment Q (Stone, IAEA, INDC(NDS)-0833, 2021). A site's number counts its element's sites in the structure's order.", "Spin–orbit coupling is left out, which can move the gradients at and beside Pu. In our tests it moved some heavy elements' by next to nothing, and Bi's in Bi₂Se₃ by over half.", "The gradients are those of the magnetic state, whose order, uneven filling of the orbitals or slight distortion can give a site a gradient or an asymmetry that the structure's symmetry forbids. Where it makes a site's atoms differ, the largest is given. An NQR line leaves out the hyperfine field of that order, which would split it.", "Our tests had no ²H. Where water or a CH₃, NH₃ or NH₄ group turns, a measured coupling is an average, and can be far smaller.", "The remaining notes are on the crystal's structure and ground state.", "A partly filled 5f shell has several states in r²SCAN, and a calculation can end in one that is up to 0.1 eV per atom above the lowest, with another gap and another ranking of the magnetic orders.", "r²SCAN puts the filled 5f levels of plutonium too high and the empty ones too low, so the real gap may be much wider than r²SCAN's.", "r²SCAN+rVV10 can choose the wrong magnetic order, or give one to a crystal that really has none."], "caution": "Some of these results are doubtful; see the notes after them.", "structure": {"cell": {"a": 7.982, "b": 10.552, "c": 9.356, "beta": 93.16}, "sites": [["Pu", "4e", 0.0887, 0.0994, 0.2712], ["H", "4e", 0.3467, 0.682, 0.9437], ["H", "4e", 0.3629, 0.0436, 0.8436], ["H", "4e", 0.367, 0.5741, 0.2083], ["H", "4e", 0.4498, 0.7583, 0.6029], ["H", "4e", 0.4452, 0.6668, 0.4449], ["H", "4e", 0.4897, 0.5547, 0.7914], ["C", "4e", 0.3734, 0.7327, 0.5071], ["C", "4e", 0.3832, 0.0265, 0.7308], ["P", "4e", 0.1795, 0.6628, 0.5522], ["P", "4e", 0.2323, 0.1155, 0.6258], ["O", "4e", 0.0562, 0.0647, 0.6523], ["O", "4e", 0.0737, 0.7344, 0.1195], ["O", "4e", 0.0923, 0.612, 0.414], ["O", "4e", 0.2208, 0.5539, 0.6571], ["O", "4e", 0.2487, 0.2545, 0.6742], ["O", "4e", 0.2669, 0.1015, 0.4667]], "relaxed_in": "r²SCAN+rVV10", "starting_structure": "a measured one from the Crystallography Open Database"}, "values": {"sites": {"Pu": {"Vzz_1e21_V_per_m2": null}, "H1": {"Vzz_1e21_V_per_m2": 2.81, "asymmetry": 0.01, "isotope": "2H", "quadrupole_coupling_size_MHz": 0.195, "highest_NQR_line_MHz": 0.146}, "H2": {"Vzz_1e21_V_per_m2": 2.82, "asymmetry": 0.02, "isotope": "2H", "quadrupole_coupling_size_MHz": 0.195, "highest_NQR_line_MHz": 0.147}, "H3": {"Vzz_1e21_V_per_m2": 2.87, "asymmetry": 0.01, "isotope": "2H", "quadrupole_coupling_size_MHz": 0.199, "highest_NQR_line_MHz": 0.149}, "H4": {"Vzz_1e21_V_per_m2": 2.83, "asymmetry": 0.01, "isotope": "2H", "quadrupole_coupling_size_MHz": 0.195, "highest_NQR_line_MHz": 0.147}, "H5": {"Vzz_1e21_V_per_m2": 2.83, "asymmetry": 0.0, "isotope": "2H", "quadrupole_coupling_size_MHz": 0.195, "highest_NQR_line_MHz": 0.147}, "H6": {"Vzz_1e21_V_per_m2": 2.84, "asymmetry": 0.01, "isotope": "2H", "quadrupole_coupling_size_MHz": 0.196, "highest_NQR_line_MHz": 0.148}, "C1": {"Vzz_1e21_V_per_m2": 0.27, "asymmetry": 0.44}, "C2": {"Vzz_1e21_V_per_m2": -0.31, "asymmetry": 0.89}, "P1": {"Vzz_1e21_V_per_m2": -2.84, "asymmetry": 0.13}, "P2": {"Vzz_1e21_V_per_m2": -2.97, "asymmetry": 0.19}, "O1": {"Vzz_1e21_V_per_m2": 8.41, "asymmetry": 0.14, "Vzz_axis": "towards a neighbouring P", "isotope": "17O", "quadrupole_coupling_size_MHz": 5.2, "highest_NQR_line_MHz": 1.55}, "O2": {"Vzz_1e21_V_per_m2": 8.9, "asymmetry": 0.18, "Vzz_axis": "towards a neighbouring P", "isotope": "17O", "quadrupole_coupling_size_MHz": 5.51, "highest_NQR_line_MHz": 1.64}, "O3": {"Vzz_1e21_V_per_m2": 8.89, "asymmetry": 0.01, "Vzz_axis": "towards a neighbouring P", "isotope": "17O", "quadrupole_coupling_size_MHz": 5.5, "highest_NQR_line_MHz": 1.65}, "O4": {"Vzz_1e21_V_per_m2": 8.24, "asymmetry": 0.27, "Vzz_axis": "towards a neighbouring P", "isotope": "17O", "quadrupole_coupling_size_MHz": 5.1, "highest_NQR_line_MHz": 1.51}, "O5": {"Vzz_1e21_V_per_m2": 7.92, "asymmetry": 0.12, "Vzz_axis": "towards a neighbouring P", "isotope": "17O", "quadrupole_coupling_size_MHz": 4.9, "highest_NQR_line_MHz": 1.47}, "O6": {"Vzz_1e21_V_per_m2": 7.98, "asymmetry": 0.27, "Vzz_axis": "towards a neighbouring P", "isotope": "17O", "quadrupole_coupling_size_MHz": 4.94, "highest_NQR_line_MHz": 1.46}}}, "ground_state": {"method": "r²SCAN+rVV10", "program": "dft", "energy_above_hull_meV_per_atom": 35, "magnetic_order": "ferromagnetic", "kind_of_order_is_decided_in_this_method": false}, "notes_on_the_results": {"notes": ["In 10²¹ V/m², Vzz comes out as −27.9 (asymmetry 0.30) at Pu. That isn't given as a value, since the f shell may be partly filled, and this calculation can't be relied on for which of its orbitals are filled.", "By Löwdin's projections, O1's p orbital along the axis of Vzz holds 1.53 electrons, and the two across it 1.75 each on average; O2's p orbital along the axis of Vzz holds 1.53 electrons, and the two across it 1.76 each on average; O3's p orbital along the axis of Vzz holds 1.52 electrons, and the two across it 1.76 each on average. These counts move charge from anions to cations, so they compare only between sites with like neighbours, and to about 0.03 electron. In our tests such counts followed large changes of a gradient, but not always those of about 10%.", "Where the asymmetry is near 1, Vzz's sign and axis say little.", "The remaining notes are on the crystal's structure and ground state.", "The ground state's moments on plutonium are the spins alone, without the orbital moments that spin–orbit coupling brings. The real moments on plutonium, and their order, may be quite different, or they may vanish.", "The magnetic order is undecided, since the lowest states are too close to rank with confidence."]}, "run_times": {"this_property": ["r²SCAN+rVV10 single point with electric field gradients (68 atoms, 48 k-points, spin-polarised): 3.8 min on 16 vCPUs (AMD EPYC).", "r²SCAN+rVV10 single point (68 atoms, 48 k-points, spin-polarised): 4.4 min on 16 vCPUs (AMD EPYC).", "Together these used 2.2 vCPU-hours."]}}